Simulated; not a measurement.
{"formula": "Ni15CuZn4", "space_group": "P4/mmm", "property": "relaxed structure and formation energy", "method": {"name": "r²SCAN", "program": "dft", "known_error": "On magnetic metals in our tests, it missed measured formation enthalpies by 0.08 eV per atom and volumes by 2% on average. Its competing phases and elements may have used any of our builds. Put on one zero, their energies agreed within 0.13 meV per atom in nine of ten, but about one magnetic run in fifty ended in another state."}, "notes": ["A learned potential took the relaxation's first steps, and DFT finished it. No distortion of lower symmetry was looked for, except any that an order of spins or orbitals brings, so the crystal may be unstable against one.", "The hull is built from a list of measured and predicted phases of these elements, in the same method. Most of those were relaxed by a learned potential and then loosely by DFT, which in a few left the potential's cell as it was.", "In our tests the cohesive energies of 22 transition metals missed by 0.4 eV per atom on average, and a compound carries its elements' errors in proportion.", "The states at the Fermi level are averaged over about 0.1 eV.", "A label such as Ni1 counts that element's sites, in the structure's order.", "The formation energy is relative to ferromagnetic fcc Ni, fcc Cu and hcp Zn.", "Our list of phases has no other structure of this formula, so none was compared.", "r²SCAN can give a metal moments that are too large, or that the real one lacks, and can choose the wrong order."], "structure": {"cell": {"a": 3.526, "c": 17.613}, "sites": [["Ni", "1a", 0, 0, 0], ["Ni", "2e", 0, 0.5, 0.5], ["Ni", "2g", 0, 0, 0.1985], ["Ni", "2g", 0, 0, 0.3995], ["Ni", "4i", 0, 0.5, 0.0982], ["Ni", "4i", 0, 0.5, 0.2989], ["Cu", "1c", 0.5, 0.5, 0], ["Zn", "2h", 0.5, 0.5, 0.1986], ["Zn", "2h", 0.5, 0.5, 0.3995]], "relaxed_in": "r²SCAN", "before_relaxation": {"source": "a calculated one from the Alexandria database", "space_group": "P4/mmm", "cell": {"a": 3.568, "c": 17.871}, "sites": [["Ni", "1a", 0, 0, 0], ["Ni", "2e", 0, 0.5, 0.5], ["Ni", "2g", 0, 0, 0.1985], ["Ni", "2g", 0, 0, 0.3995], ["Ni", "4i", 0, 0.5, 0.0981], ["Ni", "4i", 0, 0.5, 0.2991], ["Cu", "1c", 0.5, 0.5, 0], ["Zn", "2h", 0.5, 0.5, 0.1988], ["Zn", "2h", 0.5, 0.5, 0.3995]]}}, "values": {"formation_energy_eV_per_atom": -0.072, "energy_above_hull_meV_per_atom": 29, "cohesive_energy_eV_per_atom": 4.05, "band_gap_eV": 0.0, "states_at_fermi_level_per_eV_per_atom": 0.69, "unenhanced_sommerfeld_coefficient_mJ_per_K2_per_mol_of_atoms": 1.62, "density_g_per_cm3": 9.14, "volume_Å3_per_atom": 10.95, "magnetic_order": "ferromagnetic", "kind_of_order_is_decided_in_this_method": true, "net_moment_μB_per_formula_unit": 7.47, "dimensions_of_bonding": 3, "is_polar": false, "nearest_neighbours_Å": {"Ni–Cu": 2.47, "Ni–Ni": 2.47, "Ni–Zn": 2.49}, "neighbours": {"Ni1": "8 Ni at 2.47 Å and 4 Cu at 2.49 Å [cuboctahedron]", "Ni2, Ni3, Ni4 and Ni6": "8 Ni at 2.49 to 2.50 Å and 4 Zn at 2.49 to 2.50 Å [cuboctahedron]", "Ni5": "8 Ni (2 at 2.47, 4 at 2.49 and 2 at 2.50 Å), 2 Cu at 2.47 Å and 2 Zn at 2.50 Å [cuboctahedron]", "Cu": "12 Ni (8 at 2.47 and 4 at 2.49 Å) [cuboctahedron]", "Zn1 and Zn2": "12 Ni at 2.49 to 2.50 Å [cuboctahedron]"}, "shortest_distances_of_other_pairs_Å": {"Cu–Zn": 3.5, "Cu–Cu": 3.53, "Zn–Zn": 3.53}, "lowest_mixture_of_other_formulas": [{"formula": "Ni", "share_of_atoms": 0.55}, {"formula": "NiZn", "space_group": "P4/mmm", "share_of_atoms": 0.4, "formation_energy_eV_per_atom": -0.254, "structure_is_from": "the Materials Project"}, {"formula": "Cu", "share_of_atoms": 0.05}], "energy_above_that_mixture_meV_per_atom": 29}, "notes_on_the_results": {"notes": ["The relaxed crystal is itself among the listed phases, one from Alexandria."]}, "run_times": {"relaxation_and_ground_state": ["The learned potential PET-OMat, first guess at the structure, which DFT may not use (20 atoms): 8 s on 4 vCPUs (Intel Xeon).", "r²SCAN single point, 27 runs (20 atoms): from 23 s (144 k-points, light settings) to 1.9 min (144 k-points, spin-polarised, light settings) on 4 vCPUs (Intel Xeon), summing to 26 min.", "r²SCAN single point, 10 runs (spin-polarised): from 29 s (20 atoms, 196 k-points, light settings) to 11 min (40 atoms, 484 k-points) on 16 vCPUs (Intel Xeon), summing to 26 min.", "r²SCAN single point (40 atoms, 81 k-points, spin-polarised, light settings): 69 s on 32 vCPUs (Intel Xeon).", "r²SCAN relaxation (20 atoms, 256 k-points, spin-polarised, 5 steps): 45 s on 16 vCPUs (Intel Xeon).", "r²SCAN single point, with its SCF unconverged, 10 runs (40 atoms, spin-polarised, light settings): from 6.8 min (81 k-points) to 20 min (72 k-points) on 16 vCPUs, summing to 2.0 h.", "r²SCAN single point, 12 runs (40 atoms, spin-polarised, light settings): from 15 min (81 k-points) to 48 min (72 k-points) on 32 vCPUs (Intel Xeon), summing to 5.8 h.", "r²SCAN single point, 4 runs (40 atoms, spin-polarised, light settings): from 5.8 min (81 k-points) to 9.9 min (72 k-points) on 16 vCPUs (Intel Xeon), summing to 33 min.", "r²SCAN single point with band energies (20 atoms, 968 k-points, bands at 130 k-points, spin-polarised): 70 s on 16 vCPUs (Intel Xeon).", "Together these used 238 vCPU-hours."]}}